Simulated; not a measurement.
{"formula": "Pa2AmO7", "space_group": "R-3m", "property": "relaxed structure and formation energy", "method": {"name": "r²SCAN", "program": "dft", "known_error": "On compounds of Pa to Cm in our tests, with or without rVV10, it missed over 50 measured formation enthalpies by 0.07 to 0.08 eV per atom and 147 volumes by 2.2% on average."}, "notes": ["DFT took every step of the relaxation. No distortion of lower symmetry was looked for, except any that an order of spins or orbitals brings, so the crystal may be unstable against one.", "The values with spin–orbit coupling rest on a further run, with no atom moved and the spins started along c. All the others leave it out. With Pa to Cm we haven't tested the coupling's effect on the formation energy against measurement, and it can differ much between functionals and between programs.", "The hull is built from a list of measured and predicted phases of these elements, in the same method. Most of those were relaxed by a learned potential and then loosely by DFT, which in a few left the potential's cell as it was.", "In our tests the cohesive energies of Th to Cm missed by up to 1 eV per atom.", "The density takes Am's mass number as 243.", "A label such as O1 counts that element's sites, in the structure's order.", "Our list of phases has no other structure of this formula, so none was compared.", "Nearly all the compounds of Am from which the hull is built are copies of like elements' compounds, so a missing competing phase is likelier than usual.", "Few compounds of Pa have been made, so a missing competing phase is likelier than usual.", "A partly filled 5f shell has several states in r²SCAN, and a calculation can end in one that is up to 0.1 eV per atom above the lowest, with another gap and another ranking of the magnetic orders. In our tests against measurement, r²SCAN bound trivalent americium too weakly, by about 0.8 eV for each Am atom, and tetravalent by 0.4. So it can make americium divalent where it really isn't.", "The moments on americium are the spins alone, without the orbital moment. In trivalent americium, the usual kind, the orbital moment cancels the spin, so americium may really have no moment.", "Its gap is called direct or indirect in the zone of the magnetic cell, which is twice as large as the crystal's primitive cell and folds its bands. r²SCAN puts the filled 5f levels of americium too high and the empty ones too low, so the real gap may be much wider than r²SCAN's, as it was by 1.5 to 2 eV in our tests of three dioxides.", "r²SCAN can choose the wrong magnetic order, or give one to a crystal that really has none."], "caution": "Some of these results are doubtful; see the notes after them.", "structure": {"cell": {"a": 3.875, "c": 30.992}, "sites": [["Pa", "6c", 0, 0, 0.4326], ["Am", "3a", 0, 0, 0], ["O", "3b", 0, 0, 0.5], ["O", "6c", 0, 0, 0.0725], ["O", "6c", 0, 0, 0.222], ["O", "6c", 0, 0, 0.3581]], "relaxed_in": "r²SCAN", "before_relaxation": {"source": "a guess, made by putting other elements into another crystal's structure, with its cell estimated from like compounds, by learned potentials and a fit to DFT's volumes", "space_group": "R-3m", "cell": {"a": 3.857, "c": 31.283}, "sites": [["Pa", "6c", 0, 0, 0.4334], ["Am", "3a", 0, 0, 0], ["O", "3b", 0, 0, 0.5], ["O", "6c", 0, 0, 0.0736], ["O", "6c", 0, 0, 0.2208], ["O", "6c", 0, 0, 0.359]]}}, "values": {"formation_energy_eV_per_atom": -3.607, "energy_above_hull_meV_per_atom": 21, "cohesive_energy_eV_per_atom": 7.1, "band_gap_eV": 0.36, "gap_is_direct": false, "least_direct_gap_eV": 0.61, "density_g_per_cm3": 10.1, "volume_Å3_per_atom": 13.44, "magnetic_order": "antiferromagnetic", "kind_of_order_is_decided_in_this_method": false, "net_moment_μB_per_formula_unit": 0.0, "formation_energy_with_spin_orbit_eV_per_atom": -3.664, "band_gap_with_spin_orbit_eV": 0.34, "dimensions_of_bonding": 3, "is_polar": false, "nearest_neighbours_Å": {"Pa–O": 2.09, "Am–O": 2.25}, "neighbours": {"Pa": "8 O at 2.09 to 2.39 Å [PaO₈ cube]", "Am": "8 O (2 at 2.25 and 6 at 2.37 Å) [AmO₈ cube]", "O1": "2 Pa at 2.09 Å (180° apart)", "O2": "1 Am at 2.25 Å and 3 Pa at 2.39 Å", "O3": "3 Pa at 2.27 Å", "O4": "1 Pa at 2.31 Å and 3 Am at 2.37 Å"}, "shortest_distances_of_other_pairs_Å": {"Pa–Am": 3.8, "Pa–Pa": 3.88, "Am–Am": 3.88}, "lowest_mixture_of_other_formulas": [{"formula": "Pa2O5", "space_group": "R-3m", "share_of_atoms": 0.525, "formation_energy_eV_per_atom": -3.848, "structure_is_from": "our own calculations"}, {"formula": "PaAm2O6", "space_group": "Immm", "share_of_atoms": 0.45, "formation_energy_eV_per_atom": -3.572, "structure_is_by_analogy": true}, {"formula": "O2", "space_group": "C2/m", "share_of_atoms": 0.025, "formation_energy_eV_per_atom": -0.028, "structure_is_from": "the Materials Project"}], "energy_above_that_mixture_meV_per_atom": 21}, "notes_on_the_results": {"notes": ["Through its 8 O, Pa shares edges with 6 Pa and 3 Am, and a corner with 1 Pa. Through its 8 O, Am shares edges with 6 Pa and 6 Am.", "The formation energy is relative to tetragonal Pa, distorted double hcp Am (antiferromagnetic in r²SCAN, unlike the real metal) and O₂ molecules.", "The relaxed crystal is itself among the listed phases, one built by analogy with a form of CePa₂O₇.", "Protactinium and americium have no stable isotopes, so this crystal is radioactive.", "The magnetic order is undecided, since the states that were compared may fill their orbitals differently.", "Spin–orbit coupling changes the gap by at most a third, and on average narrows the direct gaps by under a third of the least one, so the bands are taken not to be inverted by it."]}, "run_times": {"relaxation_and_ground_state": ["r²SCAN single point, 15 runs (spin-polarised): from 35 s (10 atoms, 100 k-points, light settings) to 3.4 min (20 atoms, 45 k-points, light settings) on 4 vCPUs (Intel Xeon), summing to 20 min.", "r²SCAN single point, 11 runs (spin-polarised): from 33 s (20 atoms, 60 k-points, light settings) to 2.8 min (40 atoms, 64 k-points, light settings) on 16 vCPUs (Intel Xeon), summing to 14 min.", "r²SCAN relaxation, 4 runs (spin-polarised): from 91 s (10 atoms, 432 k-points, 9 steps) to 8.3 min (10 atoms, 300 k-points, 14 steps) on 16 vCPUs (Intel Xeon), summing to 17 min.", "r²SCAN relaxation (20 atoms, 80 k-points, spin-polarised, 18 steps): 20 min on 32 vCPUs (Intel Xeon).", "r²SCAN relaxation, with its SCF unconverged (20 atoms, 80 k-points, spin-polarised): 86 s on 16 vCPUs (Intel Xeon).", "r²SCAN single point with band energies, 3 runs (20 atoms, spin-polarised): from 24 s (48 k-points, bands at 12 k-points) to 72 s (150 k-points, bands at 154 k-points) on 16 vCPUs (Intel Xeon), summing to 2.5 min.", "r²SCAN+SOC single point with band energies, 2 runs (20 atoms, 48 k-points): 9.0 min (bands at 12 k-points) and 48 min (with a search for the band edges over many further k-points) on 16 vCPUs (Intel Xeon).", "Together these used 37 vCPU-hours."]}}